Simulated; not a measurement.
{"property": "hyperfine couplings of a paramagnetic defect, as ESR and ENDOR would see them", "host": "α-Al₂O₃", "formula": "Al2O3", "defect": "C on a site of Al next to an interstitial H", "symbol": "C_Al–H_i", "charge": -1, "spin_S": "1/2", "method": "Every coupling is calculated by DFT, and not measured, in the plane-wave PAW program VASP 6.6.1 (a patched build), with the tensors as in Szász, Hornos, Marsman and Gali (Phys. Rev. B 88, 075202). Each is under its method's name: the screened hybrid HSE06; DD-PBE0, an unscreened hybrid with a share of 1/ε∞ = 0.322 of exact exchange (with ε∞ from r²SCAN in our DFT code); the meta-GGA r²SCAN; or the GGA PBEsol. With less exact exchange a trapped carrier tends to spread further. The cell has 190 sites, on r²SCAN's lattice from our DFT code, with the Γ point alone, a cutoff of 400 eV and the PAW files Al_GW, C, H and O. The starting structure and the spin came from an earlier search over sites, shapes and spins, in r²SCAN and HSE06 in our DFT code. HSE06 relaxed it at that spin, aiming at forces under 0.05 eV/Å. Each method was then made self-consistent at that one structure and spin, from HSE06's orbitals. The contact term includes VASP's perturbative term for the core's polarisation at C and O, which VASP finds with a GGA's potential in every method. It leaves out the frozen core's polarisation at Al. The calculation is scalar-relativistic, with no spin–orbit coupling, and so has no g shift and no orbital term. It has no vibrations either. Nuclear spins, moments and abundances are from EasySpin's table, after Stone (IAEA INDC(NDS)-0658 and 0650).", "lab_check": "For nuclei other than transition-metal guests' own, the method passed its check against 73 measured couplings of 45 centres: HSE06's median error in a coupling's size was 7%, with 65 within 30%. DD-PBE0's was 7%, r²SCAN's 10% and PBEsol's 19%. HSE06's median error in 16 measured quadrupole couplings' sizes was 8%, and 58 of 71 centres had the point group of their source's model. Signs weren't checked, and many of the measured values were read from abstracts or from others' tables. Another 8 measured centres have no finished calculation.", "known_error": "In tests in HSE06 on a few centres, the largest coupling of the atom with the most spin changed by up to 7% in a cell twice as large (5 centres, in SiC, AlN, Si₃N₄ and HfO₂), by up to 3% with a higher cutoff and finer grids (9 centres), and by under 1% when relaxed further (10). In the first two of those tests, weaker couplings changed by up to 11% and 6%. All of those were at the Γ point. For five more centres in smaller cells of InGaZnO₄, In₂O₃ and ZnO, three of them at a mean-value point, the higher cutoff and finer grids changed none by over 4%. In narrower gaps the spin reaches further, and the errors are larger: for Se⁺ in Si, in PBEsol, 512 sites on a mesh changed the nearest Si's coupling by about 20%, and a weaker one by over a factor of two. Each PAW file was tested on a few small radicals or free ions, against all-electron X2C in PySCF in the same functional, with the coupling's operator by our own code. Each isotope below has VASP's error in a for the worst test with s-like spin, and for the worst with pure p or d spin, whose a comes from polarisation alone, where there was such a test. Those errors are percentages of the all-electron HSE06 value, and a positive one lies on the side away from zero. With p or d spin, much of r²SCAN's and PBEsol's difference from HSE06 in a is this error in the core's treatment, so b and the atoms' spins compare the functionals more fairly. The field gradients weren't tested in that way. Quadrupole couplings of B, Zn, Ga, Ge and In may be somewhat off. Searching 61 defects again, with three times the random moves, found a lower state at 7 of their 183 stable charges (4%).", "definitions": "Couplings are for H = S·A·I, with the state's whole spin S, and include the sign of the isotope's magnetic moment. The isotropic part a is the contact term. The axial part b is half of the dipolar principal value of largest size, so an axial tensor has a + 2b along its axis and a − b across it. At g = 2, 28.0 MHz splits a line by 1 mT. Vzz is the electric field gradient's principal value of largest size, and η is |Vxx − Vyy|/|Vzz|. In the methods other than HSE06, b and Vzz are from the principal values whose axes lie nearest to HSE06's. An atom's spin is the net spin, in electrons, of all the space that is nearer to it than to any other atom, so a vacancy's is shared among its neighbours. The parts by angular momentum are those within its PAW sphere, which misses much of a diffuse orbital and can take in some of a neighbour's. Places are in Å from the defect's middle. They and the axes are in the Cartesian frame of the primitive cell below. A small v is a vacancy.", "notes": ["In the search this charge was never the lowest, at any Fermi level in the gap, so it would be seen only out of equilibrium, as after light or irradiation.", "The quadrupole coupling of Al may be somewhat too small, through its PAW file."], "structure_in_HSE06": {"in_words": "One C lies 0.83 Å from a 6-fold site of Al, with 1 H at 1.05 Å and 2 O at 1.40 to 1.42 Å. One H lies on a 6-fold site of Al, with 1 C at 1.05 Å and 6 O at 1.96 to 2.27 Å. Those two atoms are 1.05 Å apart.", "atoms_as_element_x_y_z_spin": ["C -0.16 0.23 0.44 0.70", "H 0.16 -0.23 -0.44 0.03", "O -1.54 0.09 0.58 0.08", "O 0.56 1.45 0.60 0.06", "O 1.58 -0.04 -1.78 0.00", "O -0.77 -1.35 -1.79 0.00", "O 1.15 -1.67 0.56 0.06", "O -0.74 1.36 -1.79 0.01", "Al 0.03 -0.01 -2.82 0.00", "Al 2.32 -1.35 -0.82 0.00"]}, "spin_on_all_atoms_by_element": {"HSE06": {"Al": 0.03, "C": 0.7, "H": 0.03, "O": 0.24}, "DD-PBE0": {"Al": 0.02, "C": 0.71, "H": 0.03, "O": 0.24}, "r²SCAN": {"Al": 0.03, "C": 0.71, "H": 0.02, "O": 0.25}, "PBEsol": {"Al": 0.03, "C": 0.66, "H": 0.03, "O": 0.28}}, "isotopes": {"¹³C": {"I": "1/2", "γ/2π_MHz/T": 10.708, "natural_abundance_percent": 1.07, "tests_on_radicals": {"with s-like spin": {"all_electron_a_in_HSE06_MHz": 288, "VASP's_error_percent": {"HSE06": 1, "r²SCAN": 9, "PBEsol": 5}}, "with pure p spin": {"all_electron_a_in_HSE06_MHz": 83.2, "VASP's_error_percent": {"HSE06": 5, "r²SCAN": 40, "PBEsol": 19}}, "VASP's_error_in_b_in_HSE06_percent": 3}}, "¹H": {"I": "1/2", "γ/2π_MHz/T": 42.577, "natural_abundance_percent": 99.9885, "tests_on_radicals": {"with s-like spin": {"all_electron_a_in_HSE06_MHz": 1440, "VASP's_error_percent": {"HSE06": 0, "r²SCAN": 1, "PBEsol": 0}}}}, "¹⁷O": {"I": "5/2", "γ/2π_MHz/T": -5.774, "Q_barn": -0.0256, "natural_abundance_percent": 0.038, "tests_on_radicals": {"with s-like spin": {"all_electron_a_in_HSE06_MHz": -275, "VASP's_error_percent": {"HSE06": 3, "r²SCAN": 15, "PBEsol": 6}}, "with pure p spin": {"all_electron_a_in_HSE06_MHz": -58.8, "VASP's_error_percent": {"HSE06": 5, "r²SCAN": 69, "PBEsol": 19}}, "VASP's_error_in_b_in_HSE06_percent": 2}}, "²⁷Al": {"I": "5/2", "γ/2π_MHz/T": 11.103, "Q_barn": 0.1466, "natural_abundance_percent": 100.0, "tests_on_radicals": {"with s-like spin": {"all_electron_a_in_HSE06_MHz": 640, "VASP's_error_percent": {"HSE06": -1, "r²SCAN": -5, "PBEsol": 0}}, "with pure p spin": {"all_electron_a_in_HSE06_MHz": -118, "VASP's_error_percent": {"HSE06": 4, "r²SCAN": 11, "PBEsol": -4}}, "VASP's_error_in_b_in_HSE06_percent": 0}}}, "about_the_shells": "No symmetry was imposed on the runs. The approximate point group has those of the crystal's operations that keep the nearby atoms within 0.07 Å (0.2 Å in a flexible network, if its bonds match), and the main spins and their couplings within 15%, in HSE06 or on a mesh if one was run. Spins and tensors are averaged over it, since the supercell and its k-point often have less symmetry than the defect. Where they split like nuclei by more than that, the group found is too low. A shell is the nuclei of one element that lie about as far from the defect's middle and whose principal values match within about 5% of the largest, by symmetry or by chance. Its values are their mean, and its place, neighbours and axis are those of one of them. Only the defect's own atoms, those with the most spin and the most strongly coupled are given, and none that lies nearly as close to the defect's image in the next cell. The values are for one frozen structure, whose spin can be gathered on fewer atoms than ESR finds. A real centre that hops or tunnels between like distortions shows their average, and one on another of the host's sites may differ.", "approximate_point_group": "C1", "shells": [{"nucleus": "¹³C", "count": 1, "role": "the defect's own and the one with the most spin in HSE06", "place_Å": "-0.16 0.23 0.44", "neighbours": "1 H at 1.05 Å and 2 O at 1.40 to 1.42 Å", "spin_on_each_atom": {"HSE06": 0.703, "DD-PBE0": 0.712, "r²SCAN": 0.706, "PBEsol": 0.656}, "spin_in_its_sphere_in_HSE06": {"s": 0.072, "p": 0.405}, "isotropic_a_MHz": {"HSE06": 446, "DD-PBE0": 456, "r²SCAN": 501, "PBEsol": 395}, "core's_part_of_a_in_HSE06_MHz": -82.0, "axial_b_MHz": {"HSE06": 78.1, "DD-PBE0": 79.0, "r²SCAN": 80.6, "PBEsol": 72.1}, "principal_values_in_HSE06_MHz": [602, 370, 366], "axis_of_b_in_HSE06": "0.32 -0.49 0.81"}, {"nucleus": "¹H", "count": 1, "role": "the defect's own", "place_Å": "0.16 -0.23 -0.44", "from_the_nearest_atom_with_the_most_spin_Å": 1.05, "neighbours": "1 C at 1.05 Å", "spin_on_each_atom": {"HSE06": 0.027, "DD-PBE0": 0.027, "r²SCAN": 0.022, "PBEsol": 0.028}, "spin_in_its_sphere_in_HSE06": {"s": -0.005, "p": 0.004}, "isotropic_a_MHz": {"HSE06": -21.6, "DD-PBE0": -23.9, "r²SCAN": -29.4, "PBEsol": -12.5}, "axial_b_MHz": {"HSE06": 20.6, "DD-PBE0": 20.9, "r²SCAN": 21.1, "PBEsol": 19.4}, "principal_values_in_HSE06_MHz": [-54.7, -29.8, 19.6], "axis_of_b_in_HSE06": "-0.28 0.42 0.86"}, {"nucleus": "¹⁷O", "count": 1, "place_Å": "1.15 -1.67 0.56", "from_the_nearest_atom_with_the_most_spin_Å": 2.31, "neighbours": "3 Al at 1.75 to 1.83 Å", "spin_on_each_atom": {"HSE06": 0.06, "DD-PBE0": 0.058, "r²SCAN": 0.062, "PBEsol": 0.074}, "spin_in_its_sphere_in_HSE06": {"s": 0.005, "p": 0.047}, "isotropic_a_MHz": {"HSE06": -41.8, "DD-PBE0": -42.4, "r²SCAN": -44.2, "PBEsol": -40.6}, "core's_part_of_a_in_HSE06_MHz": 7.71, "axial_b_MHz": {"HSE06": -10.5, "DD-PBE0": -10.1, "r²SCAN": -11.0, "PBEsol": -12.1}, "principal_values_in_HSE06_MHz": [-62.7, -31.4, -31.2], "axis_of_b_in_HSE06": "-0.57 0.81 0.16", "quadrupole_coupling_eQVzz/h_MHz": {"HSE06": 3.56, "DD-PBE0": 3.64, "r²SCAN": 3.46, "PBEsol": 3.09}, "η_in_HSE06": 0.58}, {"nucleus": "¹⁷O", "count": 1, "place_Å": "-1.54 0.09 0.58", "from_the_nearest_atom_with_the_most_spin_Å": 1.4, "neighbours": "1 C at 1.40 Å and 3 Al at 1.83 to 2.20 Å", "spin_on_each_atom": {"HSE06": 0.079, "DD-PBE0": 0.077, "r²SCAN": 0.077, "PBEsol": 0.084}, "spin_in_its_sphere_in_HSE06": {"s": 0.002, "p": 0.05}, "isotropic_a_MHz": {"HSE06": -22.2, "DD-PBE0": -22.9, "r²SCAN": -30.8, "PBEsol": -17.6}, "core's_part_of_a_in_HSE06_MHz": 9.85, "axial_b_MHz": {"HSE06": -15.3, "DD-PBE0": -15.3, "r²SCAN": -15.3, "PBEsol": -15.0}, "principal_values_in_HSE06_MHz": [-52.7, -8.07, -5.68], "axis_of_b_in_HSE06": "0.57 -0.40 0.72", "quadrupole_coupling_eQVzz/h_MHz": {"HSE06": -7.9, "DD-PBE0": -7.98, "r²SCAN": -7.89, "PBEsol": -7.42}, "η_in_HSE06": 0.34}, {"nucleus": "¹⁷O", "count": 1, "place_Å": "0.56 1.45 0.60", "from_the_nearest_atom_with_the_most_spin_Å": 1.42, "neighbours": "1 C at 1.42 Å and 3 Al at 1.93 to 2.02 Å", "spin_on_each_atom": {"HSE06": 0.06, "DD-PBE0": 0.059, "r²SCAN": 0.059, "PBEsol": 0.063}, "spin_in_its_sphere_in_HSE06": {"s": 0.003, "p": 0.034}, "isotropic_a_MHz": {"HSE06": -24.7, "DD-PBE0": -25.0, "r²SCAN": -33.3, "PBEsol": -21.5}, "core's_part_of_a_in_HSE06_MHz": 6.67, "axial_b_MHz": {"HSE06": -11.5, "DD-PBE0": -11.6, "r²SCAN": -11.7, "PBEsol": -11.1}, "principal_values_in_HSE06_MHz": [-47.7, -14.3, -12.1], "axis_of_b_in_HSE06": "-0.08 0.72 -0.69", "quadrupole_coupling_eQVzz/h_MHz": {"HSE06": -7.77, "DD-PBE0": -7.84, "r²SCAN": -7.75, "PBEsol": -7.35}, "η_in_HSE06": 0.38}, {"nucleus": "²⁷Al", "count": 1, "place_Å": "-0.04 2.69 -0.86", "from_the_nearest_atom_with_the_most_spin_Å": 2.79, "neighbours": "6 O at 1.77 to 2.04 Å", "spin_on_each_atom": {"HSE06": 0.009, "DD-PBE0": 0.009, "r²SCAN": 0.009, "PBEsol": 0.011}, "spin_in_its_sphere_in_HSE06": {"s": 0.003, "p": 0.004, "d": 0.001}, "isotropic_a_MHz": {"HSE06": 26.9, "DD-PBE0": 25.3, "r²SCAN": 28.5, "PBEsol": 35.3}, "axial_b_MHz": {"HSE06": 2.09, "DD-PBE0": 2.04, "r²SCAN": 2.12, "PBEsol": 2.33}, "principal_values_in_HSE06_MHz": [31.1, 25.1, 24.6], "axis_of_b_in_HSE06": "0.33 -0.62 0.71", "quadrupole_coupling_eQVzz/h_MHz": {"HSE06": -5.77, "DD-PBE0": -5.82, "r²SCAN": -5.54, "PBEsol": -5.53}, "η_in_HSE06": 0.46}, {"nucleus": "²⁷Al", "count": 1, "place_Å": "-2.34 -1.40 1.87", "from_the_nearest_atom_with_the_most_spin_Å": 3.08, "neighbours": "6 O at 1.84 to 2.13 Å", "spin_on_each_atom": {"HSE06": 0.004, "DD-PBE0": 0.004, "r²SCAN": 0.004, "PBEsol": 0.006}, "spin_in_its_sphere_in_HSE06": {"s": 0.001, "p": 0.002, "d": 0.001}, "isotropic_a_MHz": {"HSE06": 11.7, "DD-PBE0": 10.9, "r²SCAN": 12.5, "PBEsol": 15.5}, "axial_b_MHz": {"HSE06": 1.41, "DD-PBE0": 1.38, "r²SCAN": 1.42, "PBEsol": 1.59}, "principal_values_in_HSE06_MHz": [14.5, 10.4, 10.1], "axis_of_b_in_HSE06": "0.59 0.63 -0.50", "quadrupole_coupling_eQVzz/h_MHz": {"HSE06": 5.19, "DD-PBE0": 5.23, "r²SCAN": 4.97, "PBEsol": 4.99}, "η_in_HSE06": 0.55}, {"nucleus": "²⁷Al", "count": 1, "place_Å": "2.41 1.31 1.39", "from_the_nearest_atom_with_the_most_spin_Å": 2.94, "neighbours": "6 O at 1.83 to 2.02 Å", "spin_on_each_atom": {"HSE06": 0.002, "DD-PBE0": 0.002, "r²SCAN": 0.002, "PBEsol": 0.002}, "spin_in_its_sphere_in_HSE06": {"s": 0.001, "p": 0.001}, "isotropic_a_MHz": {"HSE06": 7.6, "DD-PBE0": 7.22, "r²SCAN": 7.86, "PBEsol": 9.34}, "axial_b_MHz": {"HSE06": 1.05, "DD-PBE0": 1.04, "r²SCAN": 1.04, "PBEsol": 1.07}, "principal_values_in_HSE06_MHz": [9.69, 6.66, 6.44], "axis_of_b_in_HSE06": "0.94 0.28 0.18", "quadrupole_coupling_eQVzz/h_MHz": {"HSE06": 8.21, "DD-PBE0": 8.26, "r²SCAN": 7.88, "PBEsol": 7.96}, "η_in_HSE06": 0.19}], "agreement_between_methods": {"about": "Each is against HSE06. The overlap is 1 − Σ|s − s′|/Σ(|s| + |s′|) over all atoms, and is 1 where their spins are the same. The counts and the mean are over the shells above that have a principal value of 5 MHz or more in HSE06, and the mean is of the changes' sizes, in the principal value whose axis lies nearest to that of HSE06's largest.", "DD-PBE0": {"overlap_of_the_atoms'_spins": 0.99, "shells_with_the_same_sign_of_a": "8 of 8", "same_strongest_shell": true, "mean_change_in_the_largest_principal_value_percent": 3}, "r²SCAN": {"overlap_of_the_atoms'_spins": 0.99, "shells_with_the_same_sign_of_a": "8 of 8", "same_strongest_shell": true, "mean_change_in_the_largest_principal_value_percent": 10}, "PBEsol": {"overlap_of_the_atoms'_spins": 0.95, "shells_with_the_same_sign_of_a": "8 of 8", "same_strongest_shell": true, "mean_change_in_the_largest_principal_value_percent": 16}}, "host_crystal": {"space_group": "R-3c", "primitive_cell_Å": ["-4.7596 0.0000 0.0000", "2.3798 -4.1219 0.0000", "-2.3798 1.3740 4.3321"], "supercell_matrix": [[-2, -3, -1], [0, 2, -1], [3, 0, -1]], "nearest_image_Å": 12.7}, "run_times": ["a rough start in PBEsol or PBEsol+U, an HSE06 relaxation, and the couplings in HSE06 and then in the three other methods, in VASP (191 atoms): 3,749 s on 16 vCPUs (Intel Xeon)."]}